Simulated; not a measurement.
{"reaction": "[Mg(C₂H₇O₇P₂)(H₂O)₄]⁺ ⇌ [Mg(C₂H₆O₇P₂)(H₂O)₄] + H⁺", "what": "Loss of a proton from Mg(II) with 1 × 1-hydroxyethane-1,1-diphosphonate, at a net charge of +1", "ligand": {"name": "1-hydroxyethane-1,1-diphosphonate", "as_a_neutral_molecule": "C₂H₈O₇P₂", "SMILES_without_its_movable_protons,_and_with_its_donors_numbered": "[O-:1]P([O-:2])(=[O:3])C(C)([O-:7])P([O-:4])([O-:5])=[O:6]"}, "about": "An equilibrium in water at 25 °C and infinite dilution, of the sort that decides what wet etches, cleans and polishes dissolve and keep in solution. A complex here has one central atom, and is given in its lowest form found, with whatever number of bound waters that has. Ions and ligands are crossed to fill series, so many of these species would really precipitate, polymerise or react further, or form too slowly to be seen, and none of that is considered.", "series": ["Loss of a proton from M(II) with 1 × 1-hydroxyethane-1,1-diphosphonate, at a net charge of +1", "Loss of a proton from Mg(II) with 1 × L, at a net charge of +1", "Loss of a proton from Mg(II) with n × 1-hydroxyethane-1,1-diphosphonate, at a net charge of +3 − 2n", "Loss of a proton from Mg(II) with 1 × 1-hydroxyethane-1,1-diphosphonate, at a net charge of q"], "method": {"solvent": "There are two models of the water, both inside a continuum. The fuller one gives each solute 12 explicit outer waters, beyond any that are bound to its centre. The other has no outer waters. The continuum has no hydrogen bonds, and hydrates small or highly charged ions too weakly, so without outer waters a reaction that neutralises charge is often too favourable by many powers of ten.", "structures": "The learned potential OrbMol-v2, with a cheap continuum and corrections from DFT, searched the number of bound waters, the donors, the protons' places, the shape and the conformation. The lowest forms were then relaxed in B3LYP-D4 by PySCF, in C-PCM water with SMD's radii, with def2-SVP on H to F, def2-TZVP on heavier atoms (less the main groups' f functions), and diffuse functions on N, chalcogens and halogens. They were ranked by their free energy in ωB97M-V, the main method, less 8 kJ/mol for each bound water, which is our estimate of its gain from outer waters. The lowest was given outer waters, as were any close second and any likely form with one or two more bound waters, which may last only among outer ones. The lowest of those was then taken, by that method and the potential's vibrations, or by DFT's own where those were in doubt. It's used in every method. The model with no outer waters uses the form from which that cluster was begun, which needn't be its own lowest. Except under its clusters, a species is described below as it is with no outer waters.", "outer_waters": "The learned potential searched about 250 arrangements of the outer waters on that form, and B3LYP-D4 relaxed the whole of the likeliest cluster in which the solute keeps its protons and ligands. Its vibrations are from one-sided differences of DFT's forces, less the potential's estimate of their anharmonic error. A solute X has the chemical potential of X(H₂O)₁₂, less that of (H₂O)₁₂ at a twelfth of the liquid's concentration. One minimum so stands for the liquid's many arrangements. Bound waters may come off as it relaxes, which leaves more than 12 outer ones, and those further ones are subtracted at water's own chemical potential. The solute's conformation isn't searched again among the waters, so it may keep an inner hydrogen bond that they would really open. A free ligand, or an ion with only water's ligands, usually has the mean of two or three independent searches. Any CCSD(T) value with outer waters is ωB97M-V's, plus what CCSD(T) changes in the reaction without them, in which each proton is for this counted as H₃O⁺ less H₂O. There is none if a species has another form among the waters.", "free_energies": "All methods share the terms for nuclear motion: a rigid rotor with B3LYP-D4's unscaled harmonic vibrations, from differences of its forces, with Grimme's free-rotor entropy for modes under about 100 cm⁻¹. Small imaginary wavenumbers, which waters' nearly free turns often give, count as real. The terms include the spin's multiplicity and the symmetry number, which for a complex and its clusters is that of its donors on the nearest ideal polyhedron, halved if it's chiral and its ligand isn't. A linear complex has the whole molecule's, if that is larger. Other forms, conformers and orbital degeneracy aren't counted. Solutes are at 1 mol/L, and water is the pure liquid.", "energies": "Final energies are single points by PySCF, in the def2-TZVPD basis with density fitting, in SMD's continuum of water at 25 °C, with SMD18's radii for Br and I and at least 2 Å for each metal. Elements past Kr have def2's scalar-relativistic core potentials, and there is no other relativity, no spin–orbit coupling and no counterpoise correction. The second continuum is C-PCM, with 1.2 times the van der Waals radii (1.32 Å for H, and at least 2.4 Å for metals) and no surface tensions. The values in a vacuum are on the same structures. There most ions with two or more negative charges don't bind their last electrons, which only the basis holds in.", "water": "With outer waters, a water molecule's chemical potential is the step from (H₂O)₁₂ to (H₂O)₁₃, by the means of about 16 searches of each. Without them, it's that of one molecule in the continuum, at 55.34 mol/L.", "protons": "With outer waters, the proton's chemical potential is calculated, as the step from (H₂O)₁₂ to H⁺(H₂O)₁₂. Without them it isn't calculated: its hydration free energy is −1112.5 kJ/mol, which Tissandier and colleagues derived from measurements (as given by Kelly, Cramer and Truhlar, J. Phys. Chem. B 111, 408).", "properties": "Charges, spins and Wiberg's bond orders are of ωB97M-V's orbitals in SMD, in intrinsic atomic orbitals that are built on the free atoms' Hartree–Fock orbitals. The frontier levels are that calculation's too, where the lowest empty one is often a diffuse state, and the dipole is about the centre of mass.", "tests": "Of 464 species that were searched again with twice the starts, 13 came out over 14 kJ/mol lower with outer waters, which is 2.5 powers of ten in a constant, and 13 as much higher. The largest fall was 25 kJ/mol. Of 925 searches of outer waters on ions that had several, 1 ended over 25 kJ/mol above their middle one, or the lower of two. Such a stray is left out, but wouldn't be noticed in a complex with a ligand, which nearly always has only one. In 189 reactions with no outer waters, ωB97M-V/def2-QZVPPD was 2.9 kJ/mol from the main method on average (4.2% of their free energies' mean size). In 189 reactions with no outer waters, ωB97M-V by Psi4 was 0.9 kJ/mol from the main method on average (1.3% of their free energies' mean size).", "runs": "The runs below include those on rival forms, whose warnings needn't apply to the forms that are used."}, "results": [{"model": "with 12 outer waters", "equation": "[Mg(C₂H₇O₇P₂)(H₂O)₄]⁺ ⇌ [Mg(C₂H₆O₇P₂)(H₂O)₄] + H⁺", "known_error": "Against 183 pKa values of complexes and oxoacids that were measured, or follow from measured constants, ωB97M-V's values with 12 outer waters were 1.6 powers of ten off on average (26% of their mean size), with a mean error of −0.3. The other methods' average misses were: PBE0-D3(BJ) 2.2, r²SCAN-D4 2.6, CCSD(T) 2.1 (on 81). Between like-charged cases that differ only in the ion or the ligand, the 1548 changes were off by 55% of their measured mean size, and 90% of the 1221 of a power of ten or more had the right sign. Within one oxidation state, the 563 changes were off by 80% of their measured mean size, and 85% of the 362 of a power of ten or more had the right sign. The check of ωB97M-V, whose marks were 2 powers of ten, 50% and 85%, was missed. For the 50 with this case's charges, the mean error was −0.1, with a standard deviation of 2.5. For the 5 with this ion, the mean error was −1.9, with a standard deviation of 2.0. For the 4 with this ligand, the mean error was +0.4.", "scatter": "Independent searches of one solute's outer waters scatter by about 6 kJ/mol, which here is a standard deviation of about 1.4 in the value.", "pKa": {"ωB97M-V": -1.9, "PBE0-D3(BJ)": -2.2, "r²SCAN-D4": -2.6}, "agreement": "The 3 methods agree in sign, and span 0.7, or 37% of ωB97M-V's value. They share the structures and the model of the water, whose errors aren't in that spread."}, {"model": "with no outer waters", "equation": "[Mg(C₂H₇O₇P₂)(H₂O)₄]⁺ ⇌ [Mg(C₂H₆O₇P₂)(H₂O)₄] + H⁺", "known_error": "Against 184 pKa values of complexes and oxoacids that were measured, or follow from measured constants, ωB97M-V's values with no outer waters were 3.7 powers of ten off on average (61% of their mean size), with a mean error of −1.6. The other methods' average misses were: PBE0-D3(BJ) 3.7, r²SCAN-D4 3.6, LC-ωPBE-D3(BJ) 3.8, CCSD(T) 4.3 (on 98). Between like-charged cases that differ only in the ion or the ligand, the 1583 changes were off by 91% of their measured mean size, and 87% of the 1256 of a power of ten or more had the right sign. Within one oxidation state, the 564 changes were off by 118% of their measured mean size, and 85% of the 363 of a power of ten or more had the right sign. The check of ωB97M-V, whose marks were 2 powers of ten, 50% and 85%, was missed. For the 50 with this case's charges, the mean error was −2.6, with a standard deviation of 3.1. For the 5 with this ion, the mean error was −0.4, with a standard deviation of 2.3. For the 4 with this ligand, the mean error was +0.4.", "pKa": {"ωB97M-V": -1.9, "PBE0-D3(BJ)": 0.8, "r²SCAN-D4": -0.4, "LC-ωPBE-D3(BJ)": 0.8}, "agreement": "The 4 methods differ in sign, and span 2.7, or 142% of ωB97M-V's value. They share the structures and the model of the water, whose errors aren't in that spread.", "in_another_continuum": {"ωB97M-V in C-PCM": -1.3}}], "free_energy's_parts_kJ_per_mol": {"ωB97M-V energy in a vacuum": 1082.1, "ωB97M-V SMD solvation": 61.7, "the protons' cited hydration": -1112.5, "B3LYP-D4 nuclear motion, with spin and symmetry": -41.9, "total with no outer waters": -10.7, "ωB97M-V change to the model with outer waters": 0.0, "total with 12 outer waters": -10.7}, "species": [{"species": "[Mg(C₂H₇O₇P₂)(H₂O)₄]⁺", "spin": "singlet", "coordination_number": 6, "shape": "octahedral", "opposite_each_other": ["H₂O and H₂O", "H₂O and phosphoryl O of C₂H₇O₇P₂", "H₂O and phosphoryl O of C₂H₇O₇P₂"], "bonds_to_the_centre": [{"donor": "phosphoryl O of C₂H₇O₇P₂", "B3LYP-D4_lengths_Å": [2.05, 2.086], "ωB97M-V_bond_orders": [0.11, 0.1]}, {"donor": "H₂O", "B3LYP-D4_lengths_Å": [2.085, 2.091, 2.096, 2.114], "ωB97M-V_bond_orders": [0.09, 0.09, 0.09, 0.09]}], "ωB97M-V_charges_e": {"Mg": 1.65, "C₂H₇O₇P₂": -0.81, "H₂O, on average": 0.04}, "the_ligands'_movable_protons_are_on": {"phosphoryl O": 3, "alcohol O": 1}, "most_positive_proton": {"on": "O", "ωB97M-V_charge_e": 0.451, "B3LYP-D4_bond_length_Å": 0.975}, "ωB97M-V_levels_eV": {"highest filled": -10.214, "lowest empty": 0.42}, "ωB97M-V_dipole_D": 17.67, "ωB97M-V_SMD_solvation_energy_kJ_per_mol": -366.0, "B3LYP-D4_zero_point_energy_kJ_per_mol": 568.7, "symmetry_number": 2, "searched": {"relaxations by the learned potential": 308, "constitutions ranked by DFT": 32, "forms that DFT began to relax": 9}, "other_forms": [{"form": "[Mg(C₂H₇O₇P₂)(H₂O)₅]⁺", "spin": "singlet", "shape": "octahedral", "donors": {"phosphoryl O of C₂H₇O₇P₂": 1, "H₂O": 5}, "the_ligands'_movable_protons_are_on": {"phosphoryl O": 3, "alcohol O": 1}, "free_energy_above_it_with_no_outer_waters_kJ_per_mol": {"ωB97M-V": 11.5, "PBE0-D3(BJ)": 7.2, "r²SCAN-D4": 5.3, "LC-ωPBE-D3(BJ)": 14.6}}], "B3LYP-D4_harmonic_wavenumbers_cm⁻¹": "52 60 70 83 93 97 111 122 128 132 136 145 156 170 180 194 201 206 211 220 226 233 251 258 270 279 289 298 309 311 316 330 338 357 382 393 407 409 432 468 479 489 493 494 514 514 539 626 640 740 775 866 887 895 943 997 1011 1057 1084 1119 1122 1146 1185 1198 1316 1384 1436 1444 1571 1576 1580 1593 3041 3126 3159 3349 3510 3731 3744 3751 3762 3765 3766 3811 3838 3840 3842", "B3LYP-D4_atoms_Å": "Mg 0.000 0.000 0.000; O -0.373 0.264 1.998; P -1.447 -0.471 2.758; O -1.369 0.035 4.267; O -1.443 -1.975 2.649; C -3.085 0.109 2.107; C -3.178 1.633 2.020; O -4.079 -0.447 2.961; P -3.197 -0.657 0.436; O -2.032 -0.245 -0.400; O -4.599 -0.348 -0.215; O -3.341 -2.208 0.676; H -4.181 1.923 1.669; H -3.014 2.070 3.016; H -2.432 2.039 1.326; O 0.317 -0.314 -2.037; O -0.114 2.068 -0.291; O 0.225 -2.066 0.388; O 2.072 0.172 0.267; H -1.917 -0.467 4.897; H -4.933 -0.022 2.778; H -4.680 0.521 -0.647; H -2.695 -2.497 1.373; H -0.409 -0.173 -2.665; H 1.114 0.028 -2.471; H 0.389 2.483 -1.008; H 0.006 2.643 0.481; H -0.294 -2.311 1.187; H -0.051 -2.684 -0.306; H 2.557 0.945 -0.062; H 2.646 -0.592 0.103", "forms_compared_with_outer_waters": {"about": "Each is from its own search, and as DFT left it. Their free energies are by ωB97M-V and the learned potential's vibrations, and are unsure by about 10 kJ/mol. ", "forms": [{"form": "[Mg(C₂H₇O₇P₂)(H₂O)₄]⁺", "spin": "singlet", "shape": "octahedral", "donors": {"phosphoryl O of C₂H₇O₇P₂": 2, "H₂O": 4}, "the_ligands'_movable_protons_are_on": {"phosphoryl O": 3, "alcohol O": 1}, "free_energy_kJ_per_mol": 0}, {"form": "[Mg(C₂H₇O₇P₂)(H₂O)₅]⁺", "spin": "singlet", "shape": "octahedral", "donors": {"phosphoryl O of C₂H₇O₇P₂": 1, "H₂O": 5}, "the_ligands'_movable_protons_are_on": {"phosphoryl O": 3, "alcohol O": 1}, "free_energy_kJ_per_mol": 21}]}, "its_clusters_with_outer_waters": [{"hydrogen_bonds_given_to_the_outer_waters": 9, "hydrogen_bonds_taken_from_them": 7, "ωB97M-V_charge_on_them_e": 0.42, "B3LYP-D4_bonds_to_the_centre_Å": {"phosphoryl O of C₂H₇O₇P₂": [2.025, 2.066], "H₂O": [2.105, 2.115, 2.128, 2.152]}, "ωB97M-V_chemical_potential_less_that_with_no_outer_waters_kJ_per_mol": -31.2}], "the_first_cluster's_B3LYP-D4_atoms_Å": "Mg 0.000 0.000 0.000; O -0.591 0.476 1.921; P -1.665 -0.308 2.650; O -1.785 0.298 4.102; O -1.436 -1.806 2.695; C -3.303 0.050 1.844; C -3.557 1.559 1.833; O -4.354 -0.554 2.598; P -3.282 -0.593 0.102; O -1.872 -0.671 -0.386; O -4.190 0.304 -0.790; O -4.008 -1.981 0.115; H -4.570 1.758 1.460; H -3.465 1.965 2.850; H -2.838 2.074 1.182; O 0.376 -0.793 -1.924; O -0.469 1.960 -0.682; O 0.639 -1.881 0.826; O 1.976 0.720 0.098; H -2.395 -0.196 4.753; H -4.236 -1.517 2.629; H -3.643 0.978 -1.385; H -3.390 -2.745 0.418; H -0.209 -0.444 -2.649; H 1.280 -0.755 -2.272; H 0.270 2.280 -1.254; H -0.483 2.567 0.103; H 0.083 -2.023 1.624; H 0.391 -2.612 0.214; H 2.199 1.181 -0.739; H 2.654 0.016 0.259; O 3.374 -1.458 0.872; H 2.460 -1.817 0.938; H 3.816 -2.009 0.208; O 2.370 2.893 1.837; H 2.945 3.513 1.363; H 2.296 2.112 1.242; O 0.889 1.889 -4.723; H 0.643 2.710 -5.179; H 1.510 1.446 -5.324; O -3.292 -0.995 5.781; H -3.247 -1.912 5.395; H -4.217 -0.721 5.688; O -0.371 -3.473 -1.161; H 0.135 -4.170 -1.605; H -0.204 -2.652 -1.670; O -1.180 0.305 -3.845; H -1.515 -0.284 -4.538; H -0.503 0.878 -4.280; O -0.395 3.227 1.738; H 0.584 3.291 1.813; H -0.572 2.301 2.017; O -2.303 -3.715 0.926; H -1.656 -3.765 0.190; H -1.900 -3.101 1.588; O -2.772 1.856 -2.181; H -2.369 1.304 -2.892; H -1.998 2.018 -1.586; O -2.758 -3.336 4.557; H -2.226 -2.829 3.899; H -3.392 -3.843 4.001; O 1.802 2.379 -2.148; H 2.250 3.238 -2.140; H 1.562 2.212 -3.089; O -4.260 -4.789 2.674; H -5.105 -4.407 2.391; H -3.632 -4.564 1.956"}, {"species": "[Mg(C₂H₆O₇P₂)(H₂O)₄]", "spin": "singlet", "coordination_number": 6, "shape": "octahedral", "opposite_each_other": ["H₂O and H₂O", "H₂O and phosphoryl O of C₂H₆O₇P₂", "H₂O and phosphoryl O of C₂H₆O₇P₂"], "bonds_to_the_centre": [{"donor": "phosphoryl O of C₂H₆O₇P₂", "B3LYP-D4_lengths_Å": [2.022, 2.044], "ωB97M-V_bond_orders": [0.11, 0.11]}, {"donor": "H₂O", "B3LYP-D4_lengths_Å": [2.105, 2.109, 2.11, 2.114], "ωB97M-V_bond_orders": [0.09, 0.09, 0.09, 0.09]}], "ωB97M-V_charges_e": {"Mg": 1.65, "C₂H₆O₇P₂": -1.79, "H₂O, on average": 0.03}, "the_ligands'_movable_protons_are_on": {"phosphoryl O": 2, "alcohol O": 1}, "most_positive_proton": {"on": "O", "ωB97M-V_charge_e": 0.432, "B3LYP-D4_bond_length_Å": 0.97}, "ωB97M-V_levels_eV": {"highest filled": -9.772, "lowest empty": 0.474}, "ωB97M-V_dipole_D": 24.21, "ωB97M-V_SMD_solvation_energy_kJ_per_mol": -304.3, "B3LYP-D4_zero_point_energy_kJ_per_mol": 542.2, "symmetry_number": 2, "searched": {"relaxations by the learned potential": 924, "constitutions ranked by DFT": 88, "forms that DFT began to relax": 13}, "other_forms": [{"form": "[Mg(C₂H₆O₇P₂)(H₂O)₅]", "spin": "singlet", "shape": "octahedral", "donors": {"phosphoryl O of C₂H₆O₇P₂": 1, "H₂O": 5}, "the_ligands'_movable_protons_are_on": {"phosphoryl O": 2, "alcohol O": 1}, "free_energy_above_it_with_no_outer_waters_kJ_per_mol": {"ωB97M-V": 5.0, "PBE0-D3(BJ)": 1.6, "r²SCAN-D4": -1.2, "LC-ωPBE-D3(BJ)": 7.0}}, {"form": "[Mg(C₂H₆O₇P₂)(H₂O)₃]", "spin": "singlet", "shape": "octahedral", "donors": {"phosphoryl O of C₂H₆O₇P₂": 2, "alcohol OH of C₂H₆O₇P₂": 1, "H₂O": 3}, "the_ligands'_movable_protons_are_on": {"phosphoryl O": 2, "alcohol O, bound to the centre": 1}, "free_energy_above_it_with_no_outer_waters_kJ_per_mol": {"ωB97M-V": 5.9, "PBE0-D3(BJ)": 5.3, "r²SCAN-D4": 8.3, "LC-ωPBE-D3(BJ)": 2.0}}], "B3LYP-D4_harmonic_wavenumbers_cm⁻¹": "41 61 82 88 93 113 122 128 135 139 144 156 171 185 191 205 208 218 230 240 244 254 262 277 283 290 294 306 326 334 350 359 371 381 407 408 425 444 455 490 501 505 518 532 539 544 631 665 777 819 831 841 925 979 1051 1063 1087 1105 1138 1150 1190 1225 1306 1382 1436 1442 1576 1579 1580 1625 3041 3124 3148 3335 3417 3748 3751 3763 3766 3767 3811 3837 3841 3841", "B3LYP-D4_atoms_Å": "Mg 0.000 0.000 0.000; O 0.486 -1.257 -1.537; P 0.222 -1.060 -3.012; O -1.165 -1.321 -3.525; O 1.225 -2.005 -3.845; C 0.671 0.686 -3.460; C 0.764 0.878 -4.974; O 1.911 1.064 -2.829; P -0.624 1.789 -2.710; O -0.688 1.447 -1.235; O -0.410 3.222 -3.066; O -1.968 1.284 -3.437; H 1.596 0.279 -5.376; H -0.161 0.562 -5.474; H 0.948 1.937 -5.209; O -0.375 1.185 1.704; O 1.919 0.881 -0.096; O -1.967 -0.737 0.202; O 0.635 -1.519 1.312; H 2.084 0.976 -1.066; H -2.081 -1.680 0.399; H -0.935 0.844 2.419; H 1.019 -1.287 2.172; H 2.651 0.637 -3.292; H 1.194 -2.226 0.956; H 0.369 1.626 2.142; H -1.982 0.293 -3.492; H 2.660 0.360 0.248; H -2.550 -0.560 -0.554; H 2.111 -2.090 -3.453", "forms_compared_with_outer_waters": {"about": "Each is from its own search, and as DFT left it. Their free energies are by ωB97M-V and the learned potential's vibrations, and are unsure by about 10 kJ/mol. ", "forms": [{"form": "[Mg(C₂H₆O₇P₂)(H₂O)₄]", "spin": "singlet", "shape": "octahedral", "donors": {"phosphoryl O of C₂H₆O₇P₂": 2, "H₂O": 4}, "the_ligands'_movable_protons_are_on": {"phosphoryl O": 2, "alcohol O": 1}, "free_energy_kJ_per_mol": 0}, {"form": "[Mg(C₂H₆O₇P₂)(H₂O)₅]", "spin": "singlet", "shape": "octahedral", "donors": {"phosphoryl O of C₂H₆O₇P₂": 1, "H₂O": 5}, "the_ligands'_movable_protons_are_on": {"phosphoryl O": 2, "alcohol O": 1}, "free_energy_kJ_per_mol": 10}]}, "its_clusters_with_outer_waters": [{"hydrogen_bonds_given_to_the_outer_waters": 7, "hydrogen_bonds_taken_from_them": 9, "ωB97M-V_charge_on_them_e": -0.04, "B3LYP-D4_bonds_to_the_centre_Å": {"phosphoryl O of C₂H₆O₇P₂": [2.044, 2.095], "H₂O": [2.099, 2.1, 2.117, 2.127]}, "ωB97M-V_chemical_potential_less_that_with_no_outer_waters_kJ_per_mol": -38.3}], "the_first_cluster's_B3LYP-D4_atoms_Å": "Mg 0.000 0.000 0.000; O 0.004 -1.229 -1.697; P -0.296 -0.866 -3.150; O -1.747 -0.694 -3.515; O 0.334 -1.941 -4.116; C 0.517 0.753 -3.519; C 0.512 1.044 -5.023; O 1.862 0.686 -3.028; P -0.451 2.039 -2.587; O -0.584 1.588 -1.146; O 0.140 3.413 -2.782; O -1.885 2.025 -3.294; H 1.129 0.296 -5.541; H -0.503 1.013 -5.438; H 0.936 2.041 -5.214; O 0.313 1.110 1.754; O 2.042 0.461 -0.377; O -1.994 -0.313 0.578; O 0.454 -1.725 1.140; H 2.090 0.531 -1.366; H -2.176 -1.225 0.851; H -0.492 1.440 2.208; H 0.928 -1.561 1.970; H 2.326 1.545 -3.208; H 0.963 -2.419 0.676; H 0.919 1.874 1.629; H -2.184 1.086 -3.410; H 2.244 1.364 -0.035; H -2.755 -0.062 -0.024; H 1.246 -2.335 -3.897; O 2.847 3.217 -3.273; H 3.357 3.427 -2.476; H 1.924 3.489 -3.063; O 2.146 2.924 0.815; H 2.879 3.360 1.274; H 1.607 3.644 0.386; O -2.262 1.621 2.574; H -2.669 1.407 3.427; H -2.380 0.831 2.001; O -3.700 -2.123 -2.297; H -3.147 -2.653 -1.681; H -3.017 -1.656 -2.840; O -4.051 0.238 -1.003; H -4.876 0.285 -0.498; H -4.070 -0.642 -1.465; O 0.503 4.717 -0.350; H 0.415 4.333 -1.253; H -0.335 4.444 0.085; O 2.600 -3.097 -3.609; H 3.364 -2.513 -3.735; H 2.519 -3.211 -2.629; O -1.903 3.469 0.438; H -1.513 2.754 -0.113; H -2.095 3.027 1.287; O 1.947 -3.076 -0.947; H 2.702 -2.550 -0.587; H 1.304 -2.411 -1.282; O -1.646 -3.386 -0.833; H -1.618 -3.419 0.135; H -1.032 -2.659 -1.075; O -0.198 4.781 -5.158; H -0.086 4.275 -4.320; H -0.074 4.118 -5.854; O 3.931 -1.453 0.090; H 3.307 -0.690 0.022; H 4.051 -1.600 1.040"}], "run_times": ["a search by a learned potential (OrbMol-v2, with a cheap continuum), with single points and forces by B3LYP-D4 in C-PCM water in PySCF, 3 runs (33 to 34 atoms): 1,072 to 1,853 s each on 16 vCPUs (AMD EPYC).", "relaxation of the likeliest forms by B3LYP-D4 in C-PCM water, in PySCF, 4 runs (33 to 34 atoms): 219 to 1,590 s each on 16 vCPUs (AMD EPYC).", "a search by a learned potential (OrbMol-v2, with a cheap continuum), with single points by B3LYP-D4 in C-PCM water in PySCF (3 atoms): 18 s on 8 vCPUs (AMD EPYC).", "relaxation of the likeliest forms by B3LYP-D4 in C-PCM water, in PySCF (3 atoms): 17 s on 4 vCPUs (AMD EPYC).", "vibrations by B3LYP-D4 in C-PCM water, in PySCF (3 atoms): 5 s on 4 vCPUs (AMD EPYC).", "def2-TZVPD single points in PySCF, in four functionals in SMD water, and in ωB97M-V also in C-PCM and a vacuum (3 atoms): 11 s on 4 vCPUs (AMD EPYC).", "def2-TZVPD single points in PySCF, in four functionals in SMD water, and in ωB97M-V also in C-PCM and a vacuum, 9 runs (27 to 34 atoms): 726 to 1,512 s each on 8 vCPUs (AMD EPYC, Intel Xeon).", "vibrations by B3LYP-D4 in C-PCM water, in PySCF, 4 runs (30 to 34 atoms): 949 to 1,605 s each on 32 vCPUs (AMD EPYC, Intel Xeon).", "a search of outer waters by a learned potential (OrbMol-v2, with a cheap continuum), 4 runs (66 to 70 atoms): 1,144 to 1,845 s each on 32 vCPUs (AMD EPYC).", "relaxation with outer waters by B3LYP-D4 in C-PCM water, in PySCF, 4 runs (66 to 70 atoms): 1,250 to 1,845 s each on 32 vCPUs (AMD EPYC, Intel Xeon).", "def2-TZVPD single points in PySCF, in three functionals in SMD water, 2 runs (66 to 67 atoms): 1,464 to 2,013 s each on 32 vCPUs (AMD EPYC, Intel Xeon).", "def2-TZVPD single points in PySCF, in three functionals in SMD water, 2 runs (69 to 70 atoms): 1,248 to 1,364 s each on 60 vCPUs (AMD EPYC, Intel Xeon).", "vibrations with outer waters by B3LYP-D4 in C-PCM water, in PySCF, 10 runs (66 to 67 atoms): 2,571 to 4,027 s each on 32 vCPUs (AMD EPYC).", "a search by a learned potential (OrbMol-v2, with a cheap continuum), with single points by B3LYP-D4 in C-PCM water in PySCF (33 atoms): 777 s on 16 vCPUs (AMD EPYC).", "vibrations by B3LYP-D4 in C-PCM water, in PySCF (27 atoms): 1,331 s on 16 vCPUs (AMD EPYC)."]}